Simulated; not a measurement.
{"formula": "Be2Si2As3P", "space_group": "C2", "property": "piezoelectric response", "method": {"name": "r²SCAN, from the Berry phases and stresses of strained cells, the Born charges and the vibrations at Γ, at 0 K", "program": "dft", "known_error": "In our tests of r²SCAN on three crystals like wurtzite, d₃₃ was 2 to 20% from the measured one, and a soft crystal's coefficients, or those whose electrons' and atoms' parts largely cancel, can be much further off."}, "notes": ["The coefficients are the independent ones of one domain, in Voigt's notation, with x along a and y in the plane of a and b. e is for a held strain, and d for a free crystal.", "The remaining notes are on the crystal's structure and ground state.", "The gap in r²SCAN is typically 20 to 30% too narrow, by our tests."], "caution": "Some of these results are doubtful; see the notes after them.", "structure": {"cell": {"a": 11.766, "b": 5.283, "c": 5.275, "beta": 116.52}, "sites": [["Be", "4c", 0.1219, 0, 0.8638], ["Si", "4c", 0.1232, 0.5138, 0.379], ["As", "2a", 0, 0.2419, 0], ["As", "4c", 0.25, 0.2577, 0.7682], ["P", "2b", 0, 0.7697, 0.5]], "relaxed_in": "r²SCAN", "starting_structure": "a calculated one from the Open Quantum Materials Database"}, "values": {"largest_longitudinal_e_C_per_m2": 0.23, "largest_longitudinal_d_pC_per_N": 1.4, "largest_shear_d_pC_per_N": 2.2, "size_of_hydrostatic_d_pC_per_N": 0.3, "largest_longitudinal_g_mV_m_per_N": 14.6, "largest_thickness_coupling_k2_percent": 0.3, "largest_shear_thickness_coupling_k2_percent": 0.4, "largest_clamped_film_e31f_C_per_m2": 0.2, "largest_harvesting_figure_GPa": 0.4, "e_C_per_m2": {"e14": 0.09, "e16": -0.15, "e21": -0.17, "e22": -0.03, "e23": 0.11, "e25": 0.12, "e34": 0.12, "e36": 0.11}, "d_pC_per_N": {"d14": 1.2, "d16": -1.8, "d21": -0.9, "d22": -0.1, "d23": 0.7, "d25": 1.5, "d34": 1.5, "d36": 1.4}, "elastic_constants_GPa": {"C11": 177, "C12": 53.8, "C13": 35.0, "C22": 153, "C23": 54.4, "C33": 174, "C44": 80.8, "C55": 61.5, "C66": 81.1, "C15": -15.0, "C25": 0.8, "C35": 15.1, "C46": 0.4}}, "ground_state": {"method": "r²SCAN", "program": "dft", "energy_above_hull_meV_per_atom": 4, "magnetic_order": "none"}, "notes_on_the_results": {"notes": ["The longitudinal e is largest in size along (x, y, z) = (−0.76, 0.59, 0.26), at −0.23 C/m². Of that, −0.65 comes from the electrons with the atoms held, and +0.42 from the atoms' shifts.", "A plate's most nearly longitudinal thickness vibration has a coupling k² of up to 0.3%, with the plate's normal along (x, y, z) = (−0.75, 0.61, 0.27). Along it, the static permittivity with the cell held is 10.5, and the stiffness against stretching is 196 GPa. A shear thickness vibration's k² is up to 0.4%, with the normal along (x, y, z) = (−0.30, 0.71, 0.64). Its motion is along (x, y, z) = (0.91, −0.01, 0.42), with an e of 0.18 C/m² in size and a stiffness at zero field of 81.4 GPa. The static permittivity along that normal is 10.3.", "In a film that its substrate holds in the plane, the transverse coefficient e₃₁,f, which is the charge on its faces for a stretch in the plane, is up to 0.20 C/m² in size, with the film's normal along b. With that normal, e₃₁,f is −0.20 C/m² for a stretch along (x, y, z) = (0.94, 0.00, −0.34), against +0.16 for one across that. Of the −0.20, −0.55 comes from the electrons with the atoms held, and +0.35 from the atoms' shifts. The harvesting figure e₃₁,f²/ε is up to 0.4 GPa, with the normal along b, where the film's relative permittivity is 10.3.", "In size, the largest longitudinal d is 1.4 pC/N, along (x, y, z) = (−0.76, 0.59, 0.27). The largest voltage coefficient g of a plate with electrodes on its faces, which is d over the free crystal's permittivity, both along its normal, is 14.6 mV m/N, along (x, y, z) = (−0.76, 0.59, 0.27). The largest shear coefficient of any cut is 2.2 pC/N in size, with the field along b, and the shear in the plane normal to the field. The hydrostatic coefficient, which is the polarisation that an equal pressure on all sides gives, is 0.3 pC/N in size. For a field along the polar axis, in whichever sense gives the larger result, the least of the three principal strain coefficients is −1.0 pC/N.", "The electrons' and the atoms' parts largely cancel, so e and the figures that follow from it are rough."]}, "run_times": {"this_property": ["r²SCAN DFPT Γ-point phonons, permittivity and Born charges with their ground state (8 atoms, 147 k-points, 9×9×9 k-mesh for the density and further k-points of its own for the field's response): 96 s on 16 vCPUs (AMD EPYC).", "r²SCAN single point with Berry-phase polarisation, 5 runs (8 atoms, 7×7×7 k-mesh): 41 to 43 s each on 4 vCPUs (AMD EPYC), summing to 3.5 min.", "r²SCAN single point with Berry-phase polarisation, 4 runs (8 atoms, 7×7×7 k-mesh): 19 to 35 s each on 16 vCPUs, summing to 1.8 min.", "Together these used 68 vCPU-minutes."]}}